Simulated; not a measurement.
{"formula": "LaInO3", "space_group": "Pnma", "property": "the gap in a hybrid that is tuned to an exact condition in this crystal", "method": {"name": "an optimally tuned hybrid, starting from the crystal as relaxed in r²SCAN", "program": "Our DFT code; Quantum ESPRESSO 7.5 and the patched development version 8.0dev_s227 for the tuning; Wannier90 4.0.3", "run_in": "an optimally tuned hybrid with spin–orbit coupling", "in_general": "It is a PBE-based variant of Wing et al.'s hybrid (arXiv:2012.03278). Exact exchange has a share 1/ε∞ at long range. At short range it is tuned until removing an electron from a valence Wannier function costs its level's depth. Elements beyond Ni bring spin–orbit coupling. On 16 simple solids' measured cells, ours missed measured gaps by 0.13 eV on average, 0.4 at worst, allowing for omitted zero-point motion. Quantum ESPRESSO gives the energies, Wannier90 the function, pydefect the images' term and our DFT code the bands. Our own scripts find the share and the function's level and spread, and take spin–orbit coupling and off-mesh edges from a simpler hybrid.", "caveats": ["With r²SCAN's permittivity in place of a hybrid's, this version's gaps lay 0.1 eV under the published method's on average in 16 solids, and 0.3 eV under at most."]}, "notes": ["The crystal as relaxed in r²SCAN was calculated, with no atom moved, in a hybrid based on PBE whose share of exact exchange changes smoothly with the distance between electrons, from one value to another, and is half-way at 1.3 Å. That distance, set by a range parameter of 0.2 per bohr, is held fixed. Quantum ESPRESSO and Wannier90 tuned the share, and our DFT code gave the bands.", "The share at short range was tuned on a Wannier function of the topmost isolated valence bands (9 per formula unit), the one whose mean level was highest in a first trial. Its centre is at O, and its spread is 1.52 Å².", "None of the solids behind this hybrid's stated error has an element beyond Ba, so its error here may be larger."], "structure": {"cell": {"a": 5.95, "b": 8.251, "c": 5.735}, "sites": [["La", "4c", 0.0533, 0.25, 0.4845], ["In", "4a", 0, 0, 0], ["O", "4c", 0.4552, 0.25, 0.6129], ["O", "8d", 0.1983, 0.5597, 0.696]], "relaxed_in": "r²SCAN", "starting_structure": "a measured one from the Crystallography Open Database"}, "values": {"band_gap_by_the_optimally_tuned_hybrid_in_eV": 4.8, "excess_of_the_least_direct_gap_over_the_band_gap_by_the_optimally_tuned_hybrid_in_eV": 0, "tuned_share_of_exact_exchange_at_short_range_in_%": 22.5, "spread_of_the_Wannier_function_that_it's_tuned_on_in_Å²": 1.52}, "notes_on_the_results": {"notes": ["At long range the share is 22.3%, the inverse of the electronic permittivity, which by perturbation theory in r²SCAN is 4.48, the mean of the principal values 4.39, 4.51 and 4.53.", "In exact theory, taking an electron out of the highest filled level costs just that level's depth. A solid's bands are too spread out to show whether a hybrid obeys this, so it is asked of the function. In a cell of 40 atoms, with 0.56 eV added for the hole's periodic images, taking the electron out cost 0.10 eV more than the depth at a share of 20%, and 0.27 eV less than the depth at a share of 29%. A straight line through those gives the tuned share, 22.5%. An error of a tenth in the images' term would move that by 1.4 points.", "Band gap in the tuned hybrid, with spin–orbit coupling: 4.80 eV, direct, at Γ. Without the coupling the band gap is the same. The change that the coupling makes was found on a coarser k-mesh."]}, "run_times": {"this_calculation": ["Our DFT code, r²SCAN DFPT permittivity and Born charges with their ground state (20 atoms, 36 k-points, further k-points of its own for the field's response): 65 s on 4 vCPUs (Intel Xeon).", "pydefect, image-charge correction: 2 s on 4 vCPUs (Intel Xeon).", "Our DFT code, PBE-based global hybrid single point with band energies, 2 runs (20 atoms): 1.8 min (3×3×3 k-mesh, bands at 8 k-points) and 1.8 min (24 k-points, bands at 5 k-points) on 16 vCPUs (AMD EPYC).", "Our DFT code, range-separated hybrid single point, 2 runs (20 atoms): 42 s (3×3×3 k-mesh) and 60 s (24 k-points) on 16 vCPUs (AMD EPYC).", "Our DFT code, r²SCAN+SOC single point with band energies (20 atoms, 24 k-points, with a search for the band edges over many further k-points): 20 s on 16 vCPUs (AMD EPYC).", "Our DFT code, PBE-based global hybrid+SOC single point (20 atoms, 3×3×3 k-mesh): 17 min on 16 vCPUs (Intel Xeon)."]}}